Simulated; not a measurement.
{"step": "Ti(CH3CH(CH3)O)* → Ti(CH3C(CH3)O)* + H*", "face": "γ-TiAl(110)", "about": "Part of a network of reactions for the thermal atomic layer deposition of TiAl on itself. The slab was cut from the crystal at rev-vdW-DF2's lattice (a = 2.808, c = 4.064 Å), and is 8.4 Å thick, with its lowest 57% of atoms held and Al outermost. Its indices are those of the usual four-atom cell, whose a is √2 times that one. In rev-vdW-DF2 it had the lowest surface energy, by only 1 to 3%, of 8 endings of 5 low-index faces that aren't polar, each in its smallest cell, at chemical potentials midway between those of the film's equilibria with its two neighbouring solids. In rev-vdW-DF2's tests of this slab with Cl, CO and an adatom, a finer k-mesh than the energies' moved an energy of adsorption by up to 0.02 eV (1.3%), a wider cell (where the site was the same) by 0.02 eV (1.4%), and more held layers by 0.09 eV (6.0%), where the percentages are of those energies' mean size. The film is taken to be this form of the crystal, though it may grow in another, or be amorphous. The clean slab has no moment in rev-vdW-DF2, but r²SCAN+rVV10 has a magnetic state that is 5 meV an atom lower, which isn't used.", "method": "Plane-wave PAW DFT in our DFT code. rev-vdW-DF2 made the structures and vibrations, from starts that learned potentials proposed, and r²SCAN+rVV10, optB88-vdW and RPBE are single points on those structures. optB88-vdW is close kin to rev-vdW-DF2, so their agreement shows little, and RPBE has no dispersion, so it binds large fragments too weakly. A star marks what is adsorbed. Each fragment is alone in its cell on a clean face, where a film that grows is crowded and rough. Energies are electronic, with no zero-point energy unless they say so. The slab is Al48Ti36, with its lowest 48 atoms held, in a cell of 1.37 nm² by 27.5 Å, with a dipole correction. Its k-mesh is 2×2 shifted for structures and 3×3 for energies, which are extrapolated from a Gaussian smearing of 0.2 eV. Each energy had a search for lower electronic states. rev-vdW-DF2's also tested for a magnet, and the other methods have spin only where it found one. Wavenumbers are with the slab held still, so by the reduced mass the stretch of a bond to one of its atoms is too low, by up to about half where that atom is much the lighter. Reactants and products are each at their lowest found, and apart, from runs that aren't among those timed here. Atoms count as bonded within 1.22 times the sum of their covalent radii plus 0.1 Å, and hollows of different stacking aren't told apart.", "search": "The learned potential PET-MAD began 18 scans and 40 guesses with the bonds half made, and refined the lowest, which it also tried at 24 other places. Another learned potential climbed from 32 copies of the lowest tops. DFT tried 2 of the lowest paths, and a lower one may exist. Moves between sites and conformers are taken to be faster than the step. One calculator jumped between all these structures, which is the likely cause of any warning on its trajectory's energy.", "known_errors": ["Against 15 barriers of small molecules on Ru, Rh, Ir and NiAl, derived from measurements (three are those of functionals that match molecular beams, one of them RPBE), the mean absolute error was 0.41 eV (46% of the mean size) in rev-vdW-DF2, 0.50 (55%) in r²SCAN+rVV10, 0.35 (39%) in optB88-vdW and 0.16 (18%) in RPBE. On average rev-vdW-DF2 put the 7 from the gas 0.56 eV (77%) too low, the 5 splittings on the surface 0.29 eV (31%) too low and the 3 recombinations 0.28 eV (22%) too high. In rev-vdW-DF2, 29 differences between them of over 0.2 eV (0.87 on average) were 58% off, and 86% had the right sign. So rev-vdW-DF2 missed our pass mark (0.2 eV and 25%, with differences under 50% off and 85% right in sign). RPBE met it. Trends between faces are barely tested. No measured case had a halogen, a precursor or a large ligand, or was on Mo or a silicide.", "In all 26 whole reactions that were checked against tabulated enthalpies (of metal halides, carbonyls and RuO₄), all four methods put the way from the gaseous precursor to the film too far uphill, by a mean 1.6 to 1.9 eV a molecule (47% to 57% of the mean size). Their spread doesn't show this error, and how it's shared among the steps is unknown.", "A random 162 steps were searched again on PET-MAD alone, about three times as hard and from another seed. In rev-vdW-DF2 its top was over 0.1 eV lower (about 14% of a typical barrier) in 24, and that much higher in 11. Only 10 of the lower ones were converged saddles that lead to the products, and those were at most 0.5 eV lower.", "As a test of the program alone, VASP made r²SCAN+rVV10 single points on the same structures for 1099 steps of smaller fragments without spin. Its barriers differed from our DFT code's by a mean 0.004 eV (0.6% of their mean size), and by at most 0.03."], "outcome": "The top is a saddle that was converged on DFT's forces, with a negative curvature along its mode. DFT relaxations from its two sides gave the structures before and after it. Those could stop at 0.05 eV/Å, so either may be a shelf and no true minimum.", "top_above_the_reactants_eV": {"rev-vdW-DF2": 0.77, "r²SCAN+rVV10": 0.75, "optB88-vdW": 0.85, "RPBE": 0.91, "range": "0.16 eV, 20% of their mean size (0.10 eV without RPBE)"}, "reaction_energy_eV": {"rev-vdW-DF2": -0.02, "r²SCAN+rVV10": -0.04, "optB88-vdW": 0.05, "RPBE": 0.33, "range": "0.37 eV, 336% of their mean size (0.09 eV without RPBE)", "signs": "differ"}, "rates": {"about": "By transition-state theory, at kT/h over the highest in free energy of the top and the two sides, with no tunnelling, diffusion or count of equivalent paths. Where two fragments meet, a constant is per site, and is to be multiplied by both coverages. The adsorbate's atoms vibrate harmonically on a rigid slab, with imaginary modes and those under 50 cm⁻¹ raised to that, which understates the entropy of what is loosely bound.", "°C": [200, 300, 400], "forward": {"rev-vdW-DF2_zero_point_change_to_the_top_eV": -0.18, "rev-vdW-DF2_prefactor_over_the_top_at_300_°C_per_s": "1.9e+12", "log10_rate_constant_per_s": {"rev-vdW-DF2": [5.9, 7.1, 7.9], "r²SCAN+rVV10": [6.2, 7.3, 8.1], "optB88-vdW": [5.1, 6.4, 7.3], "RPBE": [4.4, 5.9, 6.9], "range": [1.8, 1.4, 1.2], "range_without_RPBE": [1.1, 0.9, 0.8]}}, "backward": {"rev-vdW-DF2_zero_point_change_to_the_top_eV": -0.02, "rev-vdW-DF2_prefactor_over_the_top_at_300_°C_per_s": "2.7e+13", "log10_rate_constant_per_s": {"rev-vdW-DF2": [5.2, 6.7, 7.7], "r²SCAN+rVV10": [5.2, 6.7, 7.7], "optB88-vdW": [5.1, 6.6, 7.7], "RPBE": [7.5, 8.6, 9.3], "range": [2.4, 2.0, 1.6], "range_without_RPBE": [0.1, 0.1, 0.0]}}}, "in_rev-vdW-DF2": {"apart": {"Ti(CH3CH(CH3)O)*": "Ti to 4 Al and 1 Ti; O to 1 Al", "Ti(CH3C(CH3)O)*": "Ti to 4 Al and 1 Ti; C to 1 Al; O to 1 Al", "H*": "H to 1 Al and 2 Ti"}, "along_the_path": {"before": {"eV_against_the_top_on_the_structures_mesh": -0.67, "parting_C6–H7_Å": 1.11, "bonded": "Ti to 4 Al and 1 Ti; O to 1 Al"}, "top": {"eV_against_the_top_on_the_structures_mesh": 0.0, "parting_C6–H7_Å": 1.6, "bonded": "Ti to 4 Al and 1 Ti; H to 1 Al; O to 1 Al"}, "after": {"eV_against_the_top_on_the_structures_mesh": -0.32, "parting_C6–H7_Å": 2.39, "bonded": "Ti to 4 Al and 1 Ti; H to 1 Al; O to 1 Al"}}, "at_the_top": {"bonds_to_the_slab_Å": {"Ti1–Ti(s)": [2.58], "Ti1–Al(s)": [2.65, 2.71, 2.85, 2.91], "H7–Al(s)": [1.97], "O12–Al(s)": [1.92]}, "own_bonds_Å": {"Ti1–C6": 2.17, "C2–C6": 1.51, "Ti1–H7": 1.81, "C6–C8": 1.5, "Ti1–O12": 2.05, "C6–O12": 1.4}, "bader_charge_e": -0.39, "bader_charges_e": {"Ti1": 0.91, "C2": -0.01, "C6": 0.36, "C8": 0.03, "O12": -1.28}, "work_function_eV": {"clean": 4.29, "with_it": 3.64}, "d_band_centre_of_the_bonded_atoms_when_clean_eV": 1.13, "largest_move_of_a_slab_atom_Å": 0.2, "wavenumbers_cm-1": "787i 69 84 110 141 159 184 233 236 261 326 356 422 488 520 763 874 925 954 967 1059 1174 1212 1356 1367 1381 1425 1432 1457 1565 2730 2916 2921 2984 3014 3023", "structure_Å": "Ti1 0.00 0.00 1.16; C2 0.13 -0.46 3.80; H3 0.08 0.40 4.47; H4 -0.85 -0.53 3.26; H5 0.17 -1.39 4.40; C6 1.31 -0.37 2.86; H7 1.42 0.88 1.86; C8 2.65 -0.09 3.47; H9 3.42 0.03 2.68; H10 2.95 -0.92 4.12; H11 2.63 0.83 4.07; O12 1.28 -1.41 1.93; Ti(s) -0.06 -0.10 -1.41; Al(s) 2.00 -1.54 0.15; Al(s) -2.24 -1.46 0.03; Al(s) 1.97 1.37 0.04; Al(s) -2.28 1.27 0.02"}}, "doubts": ["Some of these results are doubtful; see the notes after them."], "notes_on_the_results": {"doubts": ["Ti(CH3CH(CH3)O)* has a moment, but r²SCAN+rVV10 would make the whole slab a magnet. So that method ran without spin, and its energy includes rev-vdW-DF2's change with spin, of -0.02 eV.", "Ti(CH3C(CH3)O)* has a moment, but r²SCAN+rVV10 would make the whole slab a magnet. So that method ran without spin, and its energy includes rev-vdW-DF2's change with spin, of -0.00 eV.", "Ti(CH3C(CH3)O)* has a moment in RPBE that differs from rev-vdW-DF2's by over 2 μB, so that energy may include the slab's own magnetism."]}, "run_times": ["a search for a fragment's poses with the learned potential PET-MAD (96 atoms): 716 s on 16 vCPUs (AMD EPYC).", "a search for a step's saddles with the learned potential PET-MAD (96 atoms): 2,131 s on 16 vCPUs (AMD EPYC).", "rev-vdW-DF2 search for a saddle and its ends in our DFT code, with the learned potential PET-MAD choosing the steps (96 atoms): 1,246 s on 16 vCPUs (Intel Xeon).", "rev-vdW-DF2 relaxation of a slab in our DFT code (84 atoms): 24 s on 16 vCPUs (AMD EPYC).", "rev-vdW-DF2 single point on a slab in our DFT code, with a search for lower electronic states, 3 runs (84 to 96 atoms): 22 to 487 s each on 16 vCPUs (AMD EPYC, Intel Xeon).", "r²SCAN+rVV10 single point on a slab in our DFT code, with a search for lower electronic states, 2 runs (84 to 96 atoms): 122 to 356 s each on 16 vCPUs (AMD EPYC, Intel Xeon).", "optB88-vdW single point on a slab in our DFT code, with a search for lower electronic states, 2 runs (84 to 96 atoms): 37 to 60 s each on 16 vCPUs (AMD EPYC).", "RPBE single point on a slab in our DFT code, with a search for lower electronic states, 2 runs (84 to 96 atoms): 27 to 42 s each on 16 vCPUs (AMD EPYC).", "searches for saddles and their ends with a learned potential, and not DFT (96 atoms): 32 s on one shared H100.", "rev-vdW-DF2 force constants of an adsorbate by finite differences in our DFT code, 2 runs (96 atoms): 531 to 851 s each on 16 vCPUs (AMD EPYC, Intel Xeon)."]}